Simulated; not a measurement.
{"formula": "CaAl2", "space_group": "Fd-3m", "property": "the elastic constants, and the bulk, shear and Young's moduli", "method": {"name": "small strains, starting from the crystal as relaxed in revPBE", "program": "our DFT code", "run_in": "revPBE", "as_run": ["Our DFT code strained the relaxed crystal, in revPBE."], "in_general": "The cell is strained slightly along each independent direction, its atoms are relaxed, and the elastic constants are read from the stresses, in the ground state's own method and magnetic order. The moduli are Hill's means for a dense polycrystal at 0 K. They say how a perfect crystal gives at first, and nothing of when it yields or breaks. Our DFT code, VASP or ABINIT gives the forces and stresses, and our own scripts fit the constants to them. Outside our DFT code they also relax the atoms, and they correct VASP's stress for its cutoff."}, "notes": ["Our DFT code strained the relaxed crystal, in revPBE."], "structure": {"origin_choice": 2, "cell": {"a": 8.075}, "sites": [["Ca", "8a", 0.125, 0.125, 0.125], ["Al", "16d", 0.5, 0.5, 0.5]], "relaxed_in": "revPBE", "starting_structure": "a measured one from the Crystallography Open Database"}, "values": {"bulk_modulus_in_GPa": 54, "shear_modulus_in_GPa": 39, "Young's_modulus_in_GPa": 94}, "notes_on_the_results": {"notes": ["Elastic constants in GPa (atoms relaxed under strains of about 2%): C₁₁ = 106, C₁₂ = 27.2, C₄₄ = 38.3.", "A polycrystal, by Hill's mean: bulk modulus 53.6 GPa, shear modulus 38.8 GPa, Young's modulus 93.8 GPa, Poisson's ratio 0.21."]}, "run_times": {"this_calculation": ["Our DFT code, revPBE relaxation in a fixed cell for the elastic constants, 2 runs (6 atoms, 12×12×12 k-mesh, 3 steps): 7 s each on 16 vCPUs (AMD EPYC)."]}}